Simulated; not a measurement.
{"formula": "LiBi2Cl7", "space_group": "P-1", "property": "spin–orbit splittings at the band edges", "method": {"name": "r²SCAN with spin–orbit coupling", "program": "dft", "known_error": "In our tests on 11 semiconductors with no atom heavier than tellurium, r²SCAN's split-off energies were typically 5% under the measured ones (in Carrier and Wei, arXiv:cond-mat/0403409), while its gaps are usually too narrow, and its spin splittings have had only one test against measurement (Sakano et al., arXiv:1205.3005)."}, "notes": ["The bands, and so the gap, were made self-consistent with spin–orbit coupling, with no atom moved.", "The crystal has an inversion, which with time reversal keeps every level twofold, so no band's spins are split.", "Coordinates of k are in the reciprocal axes of the conventional cell.", "The remaining notes are on the crystal's structure and ground state.", "Without spin–orbit coupling, the gap in r²SCAN+rVV10 of a compound of Pb, Bi or Po can be far wider than the real one, as it is in PbTe and Bi₂Te₃.", "With spin–orbit coupling a gap in r²SCAN+rVV10 is usually too narrow, so it needn't be nearer the real one than the gap without."], "structure": {"cell": {"a": 7.081, "b": 8.301, "c": 10.635, "alpha": 74.56, "beta": 71.06, "gamma": 74.08}, "sites": [["Li", "2i", 0.1777, 0.39, 0.3838], ["Bi", "2i", 0.0851, 0.2523, 0.9614], ["Bi", "2i", 0.1925, 0.8736, 0.3281], ["Cl", "2i", 0.1227, 0.9676, 0.8385], ["Cl", "2i", 0.1824, 0.5929, 0.5212], ["Cl", "2i", 0.1957, 0.5623, 0.8681], ["Cl", "2i", 0.2177, 0.6231, 0.1845], ["Cl", "2i", 0.2288, 0.0719, 0.4817], ["Cl", "2i", 0.338, 0.1542, 0.1174], ["Cl", "2i", 0.4235, 0.2389, 0.7075]], "relaxed_in": "r²SCAN+rVV10", "starting_structure": "a calculated one from the Open Quantum Materials Database"}, "values": {"r²SCAN_gap_without_the_coupling_eV": 3.58, "r²SCAN_gap_with_the_coupling_eV": 2.76, "valence_top_at": "near k = (0.13, 0.5, 0.54)", "conduction_bottom_at": "zone-boundary point k = (0.5, 0, 0)", "valence_spin_splitting_meV": 0, "valence_spin_splitting_coefficient_α_eV_Å": 0, "conduction_spin_splitting_meV": 0, "conduction_spin_splitting_coefficient_α_eV_Å": 0}, "ground_state": {"method": "r²SCAN+rVV10", "program": "dft", "energy_above_hull_meV_per_atom": 46, "magnetic_order": "none"}, "notes_on_the_results": {"notes": ["Without the coupling, neither edge is a threefold level that lies clear of the other bands, so no split-off energy is given."]}, "run_times": {"this_property": ["r²SCAN single point, 2 runs (20 atoms): 16 s (18 k-points) and 31 s (72 k-points) on 4 vCPUs (Intel Xeon 6975P-C).", "r²SCAN single point with band energies (20 atoms, 18 k-points, bands at 94 k-points): 27 s on 16 vCPUs (Intel Xeon).", "r²SCAN single point with band energies, 2 runs (20 atoms, 18 k-points): 42 s (bands at 45 k-points) and 46 s (bands at 59 k-points) on 4 vCPUs (Intel Xeon 6975P-C).", "r²SCAN+SOC single point with band energies (20 atoms, 18 k-points, with a search for the band edges over many further k-points): 25 s on 16 vCPUs (Intel Xeon).", "Together these used 23 vCPU-minutes."]}}